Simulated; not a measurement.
{"material": "amorphous SiO₂/largely crystalline HfO₂ with an oxide layer of 75% Ra and 25% Ta", "family": "dipole layers between amorphous silica and largely crystalline hafnia", "design": {"dopant": "Ra", "codopant": "Ta", "share": 25}, "added_cations_1e14_per_cm2": {"Ra": 5.44, "Ta": 1.81}, "method": "Learned potentials made this structure. NEP89 quenched the two films, and PET-MAD relaxed them, and then, with every mass set to 25 u, melted the middle of the stack at 5000 K, held it at 3200 K for 4.5 ps, cooled it to 1400 K in 9 ps and then to 100 K, and relaxed it. r²SCAN at 500 eV (PAW, Γ point, dipole correction) then relaxed it for up to 12 steps, towards 0.12 eV/Å. Atoms tagged 0 stayed where the potentials put them, and those tagged 2 moved as one body. The undoped stacks' and crystalline oxides' values were calculated beforehand in the DFT code, with the same PAW files. A threshold shift is the vacuum step of a blank, which is the same stack with a layer of HfO₂, less this stack's.", "check_against_measurements": "This method missed its check: for six elements, differences between mean shifts were 0.32 V off, where 0.25 was allowed and predicting no change gives 0.44. That supports a large change's direction, and not its size. The other quantities are unchecked. No measured shift was compared for Ra.", "limits": "There is no silicon channel, gate metal or fixed charge, and the layer was put at the interface by hand. The potentials have no explicit long-range electrostatics. PET-MAD's energies favour large dipoles more than r²SCAN's do, so it probably exaggerates differences between layers. The slab's free faces can set its gap. The melt's height is fixed by an assumed volume for each oxide, which the added thickness mostly repeats.", "note": "This is one small glass. Its step scatters from glass to glass by 0.6 to 1.2 V, depending on the layer, so only the mean of many is a prediction. A state's shares are as the DFT code divides it among the atoms, and another division would give other shares.", "zero_of_the_shifts": "The blank only adds HfO₂ to HfO₂, which should shift nothing, yet its vacuum step lies 0.26 ± 0.05 V from that of the stack with no layer, for an unknown cause. So the zero of these shifts is unsure by about that much, and those from the blank were mostly more negative than the measured ones.", "threshold_shift_of_all_cells_V": {"mean": -0.951, "standard_error": 0.089, "cells": 128, "mean_from_the_stack_with_no_layer": -0.686}, "r2SCAN": {"vacuum_step_hafnia_less_silica_eV": 0.202, "slab_gap_eV": 3.639, "highest_filled_state_shares": {"O": 0.95, "Si": 0.0, "Hf": 0.03, "Ra": 0.01, "Ta": 0.01}, "lowest_empty_state_shares": {"O": 0.65, "Si": 0.31, "Hf": 0.0, "Ra": 0.03, "Ta": 0.0}, "threshold_shift_V": -1.829, "largest_force_left_eV_per_angstrom": 0.115, "dopants": {"Ra": {"effective_coordination_number": 5.54, "oxygen_bond_angstrom": 2.758, "share_of_its_oxygens_on_Si": 0.18, "share_of_its_oxygens_on_Hf": 0.68}, "Ta": {"effective_coordination_number": 4.56, "oxygen_bond_angstrom": 1.931, "share_of_its_oxygens_on_Si": 0.0, "share_of_its_oxygens_on_Hf": 0.5}}, "Si_O_Si_bridges": 47, "oxygens_on_one_Si": 2, "O_O_bonds": 0}, "structure_from_the_learned_potentials": {"cell_angstrom": [10.5, 10.5, 30.0], "elements": "O O O Si O Si Si Si O O O O O O Si O Si Si O O O O O O Si O Si O O Si Si Si O Si O O O Si Si O O O O O O O O Si O O O Si O Si O O O O O O Si O Si O Si O Si O Si O Si O O O O O O O Hf O O O O O O Hf Hf Hf O Hf O Hf O O Hf O O O O O O O O O O Hf O O Hf O O O O Hf O Hf Hf O O O O Hf O Hf O O Hf O O O Hf Hf O O Hf Hf Hf Hf O Hf Hf O O Hf O O Ra O O Ta O O Ra Ra O O Ta O O Ra O Ra Ra", "tags": "1010001111111110011110001100010101011111001110111010111000000010011100001121121121221222111112221212112112221122111122222121122111112122222122211111111111111111111", "positions_angstrom": [[5.654, 7.898, 11.462], [4.009, 0.845, 5.735], [1.281, 1.536, 12.728], [4.506, 9.771, 5.85], [3.148, 3.468, 6.203], [2.521, 4.906, 6.799], [3.258, 4.866, 9.739], [9.188, 2.97, 9.231], [5.612, 10.363, 12.408], [9.802, 5.478, 10.727], [9.208, 2.351, 12.744], [0.135, 9.726, 11.663], [1.825, 5.329, 10.35], [8.953, 7.345, 12.291], [2.61, 0.718, 13.18], [4.399, 2.02, 8.095], [7.486, 9.611, 6.042], [3.69, 1.794, 9.613], [3.949, 1.688, 13.059], [4.95, 1.601, 10.606], [7.902, 9.601, 11.654], [7.993, 0.663, 5.9], [10.472, 0.589, 6.285], [8.596, 8.468, 5.627], [6.332, 9.4, 11.319], [7.226, 6.135, 10.51], [9.773, 7.464, 6.183], [3.448, 8.718, 5.139], [9.188, 4.302, 8.313], [5.294, 1.452, 12.159], [3.411, 1.947, 6.798], [8.488, 5.947, 11.532], [0.634, 7.739, 5.294], [0.245, 2.718, 13.22], [2.069, 1.305, 7.456], [2.511, 0.636, 9.992], [2.653, 9.906, 12.139], [9.28, 8.768, 11.495], [0.548, 4.462, 10.853], [8.061, 2.929, 10.409], [2.666, 6.396, 6.091], [0.243, 10.16, 8.68], [9.356, 8.277, 9.969], [3.167, 3.274, 10.025], [0.738, 4.047, 12.418], [9.349, 5.873, 6.11], [5.97, 9.807, 9.797], [1.665, 9.911, 10.818], [1.545, 8.52, 9.919], [8.902, 1.745, 8.179], [6.546, 2.411, 12.535], [9.834, 4.478, 6.824], [4.512, 5.668, 10.451], [7.947, 3.09, 12.028], [0.145, 3.1, 10.009], [1.863, 9.152, 6.979], [10.144, 7.732, 7.76], [6.03, 9.548, 5.269], [9.42, 3.087, 6.019], [0.948, 4.583, 6.973], [9.185, 1.55, 6.578], [3.348, 5.159, 8.156], [5.744, 6.727, 10.268], [7.209, 9.273, 7.604], [2.166, 7.961, 5.865], [7.663, 9.59, 19.549], [0.119, 8.569, 9.031], [8.016, 4.673, 12.459], [1.078, 0.036, 7.341], [4.611, 9.432, 7.448], [5.838, 8.989, 8.402], [5.655, 7.423, 8.791], [5.011, 5.655, 15.876], [2.212, 0.386, 17.482], [1.89, 4.301, 24.809], [5.549, 4.127, 21.198], [0.894, 7.338, 21.15], [4.329, 0.792, 24.858], [1.548, 4.24, 19.165], [10.288, 5.476, 18.927], [1.925, 2.554, 22.852], [6.279, 8.013, 15.084], [1.889, 0.801, 24.805], [7.141, 7.796, 24.809], [2.205, 4.507, 17.246], [5.766, 4.295, 23.335], [0.518, 4.298, 23.333], [8.434, 6.044, 24.433], [2.897, 4.49, 20.772], [9.324, 2.703, 20.625], [5.295, 2.443, 19.17], [2.763, 6.531, 20.999], [8.057, 5.692, 15.355], [4.331, 4.294, 24.859], [5.766, 0.793, 23.336], [9.579, 0.797, 24.861], [10.363, 9.979, 19.055], [1.927, 9.546, 22.851], [4.878, 10.034, 16.176], [9.582, 4.296, 24.859], [2.582, 7.85, 16.611], [2.346, 6.347, 19.071], [9.898, 2.549, 23.043], [7.867, 2.651, 19.031], [2.547, 9.355, 19.518], [8.433, 9.544, 24.434], [9.903, 9.549, 23.045], [4.65, 2.544, 23.046], [1.481, 0.766, 19.466], [2.878, 0.972, 21.0], [7.176, 6.047, 22.85], [9.901, 6.046, 23.04], [4.998, 10.018, 19.116], [6.474, 4.14, 19.408], [4.309, 7.812, 21.188], [3.646, 6.03, 17.422], [8.432, 2.546, 24.436], [4.651, 9.543, 23.043], [7.177, 9.54, 22.852], [7.141, 4.298, 24.806], [1.891, 7.795, 24.803], [6.721, 0.854, 19.446], [1.927, 6.043, 22.847], [3.639, 9.311, 17.655], [7.703, 8.12, 17.132], [4.651, 6.044, 23.043], [0.515, 0.8, 23.336], [8.215, 1.05, 20.929], [5.448, 0.83, 21.234], [0.305, 4.231, 21.21], [3.996, 9.843, 20.885], [4.006, 2.719, 20.779], [9.583, 7.794, 24.855], [0.211, 0.878, 21.188], [0.518, 7.795, 23.331], [5.769, 7.793, 23.336], [3.182, 6.043, 24.431], [3.181, 2.546, 24.434], [4.331, 7.793, 24.859], [9.7, 5.962, 20.798], [3.182, 9.542, 24.433], [7.175, 2.544, 22.853], [7.138, 0.795, 24.806], [9.255, 9.799, 20.723], [8.082, 10.254, 15.044], [0.261, 2.716, 14.823], [6.536, 7.424, 19.712], [7.243, 5.469, 17.926], [4.911, 7.645, 17.72], [6.871, 9.645, 16.225], [4.777, 4.977, 18.629], [2.676, 2.532, 19.13], [9.018, 3.689, 16.686], [3.959, 8.159, 14.157], [0.14, 2.568, 19.054], [8.231, 4.568, 20.627], [6.733, 6.504, 16.252], [7.029, 0.626, 17.413], [8.896, 7.764, 20.87], [3.868, 2.35, 16.663], [2.504, 0.101, 14.627], [0.139, 0.255, 15.656], [0.083, 7.705, 17.755]]}, "structure_after_r2SCAN": {"cell_angstrom": [10.5, 10.5, 30.0], "elements": "O O O Si O Si Si Si O O O O O O Si O Si Si O O O O O O Si O Si O O Si Si Si O Si O O O Si Si O O O O O O O O Si O O O Si O Si O O O O O O Si O Si O Si O Si O Si O Si O O O O O O O Hf O O O O O O Hf Hf Hf O Hf O Hf O O Hf O O O O O O O O O O Hf O O Hf O O O O Hf O Hf Hf O O O O Hf O Hf O O Hf O O O Hf Hf O O Hf Hf Hf Hf O Hf Hf O O Hf O O Ra O O Ta O O Ra Ra O O Ta O O Ra O Ra Ra", "tags": "1010001111111110011110001100010101011111001110111010111000000010011100001121121121221222111112221212112112221122111122222121122111112122222122211111111111111111111", "positions_angstrom": [[5.697, 7.885, 11.446], [4.009, 0.845, 5.735], [1.304, 1.477, 12.752], [4.506, 9.771, 5.85], [3.148, 3.468, 6.203], [2.521, 4.906, 6.799], [3.279, 4.85, 9.744], [9.195, 2.969, 9.244], [5.66, 10.348, 12.394], [9.827, 5.442, 10.75], [9.244, 2.35, 12.71], [0.168, 9.701, 11.623], [1.852, 5.308, 10.364], [8.974, 7.331, 12.286], [2.611, 0.657, 13.256], [4.399, 2.02, 8.095], [7.486, 9.611, 6.042], [3.707, 1.773, 9.633], [3.958, 1.633, 13.064], [4.977, 1.599, 10.607], [7.931, 9.587, 11.601], [7.993, 0.663, 5.9], [10.472, 0.589, 6.285], [8.596, 8.468, 5.627], [6.362, 9.39, 11.296], [7.271, 6.134, 10.477], [9.773, 7.464, 6.183], [3.448, 8.718, 5.139], [9.188, 4.302, 8.313], [5.296, 1.435, 12.172], [3.411, 1.947, 6.798], [8.509, 5.931, 11.538], [0.634, 7.739, 5.294], [0.273, 2.66, 13.251], [2.069, 1.305, 7.456], [2.538, 0.614, 9.998], [2.695, 9.862, 12.175], [9.313, 8.752, 11.501], [0.576, 4.426, 10.877], [8.067, 2.927, 10.408], [2.666, 6.396, 6.091], [0.243, 10.16, 8.68], [9.392, 8.244, 9.972], [3.18, 3.259, 10.012], [0.784, 3.988, 12.418], [9.349, 5.873, 6.11], [5.963, 9.813, 9.784], [1.714, 9.881, 10.869], [1.586, 8.524, 9.894], [8.902, 1.745, 8.179], [6.553, 2.398, 12.538], [9.834, 4.478, 6.824], [4.567, 5.628, 10.413], [7.965, 3.076, 12.046], [0.167, 3.094, 9.979], [1.863, 9.152, 6.979], [10.144, 7.732, 7.76], [6.03, 9.548, 5.269], [9.42, 3.087, 6.019], [0.948, 4.583, 6.973], [9.185, 1.55, 6.578], [3.348, 5.159, 8.156], [5.782, 6.712, 10.264], [7.209, 9.273, 7.604], [2.166, 7.961, 5.865], [8.534, 9.632, 19.722], [0.145, 8.57, 9.043], [7.992, 4.668, 12.44], [1.078, 0.036, 7.341], [4.611, 9.432, 7.448], [5.838, 8.989, 8.402], [5.655, 7.423, 8.791], [5.664, 5.582, 15.972], [3.054, 0.398, 17.688], [2.837, 4.316, 24.965], [6.437, 4.128, 21.328], [1.792, 7.356, 21.339], [5.276, 0.807, 25.015], [2.4, 4.289, 19.345], [11.153, 5.537, 19.147], [2.872, 2.57, 23.008], [6.822, 8.015, 15.146], [2.836, 0.816, 24.961], [8.088, 7.811, 24.966], [2.904, 4.548, 17.391], [6.713, 4.31, 23.492], [1.465, 4.313, 23.489], [9.382, 6.059, 24.589], [3.762, 4.526, 20.97], [10.151, 2.773, 20.686], [6.13, 2.43, 19.316], [3.664, 6.563, 21.155], [8.618, 5.682, 15.32], [5.278, 4.309, 25.016], [6.713, 0.808, 23.493], [10.526, 0.812, 25.017], [11.178, 10.127, 19.203], [2.874, 9.561, 23.007], [5.547, 10.104, 16.275], [10.529, 4.311, 25.015], [3.384, 7.853, 16.809], [3.207, 6.365, 19.247], [10.845, 2.564, 23.199], [8.704, 2.688, 19.083], [3.388, 9.349, 19.716], [9.38, 9.559, 24.591], [10.85, 9.564, 23.202], [5.597, 2.559, 23.202], [2.375, 0.796, 19.644], [3.798, 0.985, 21.167], [8.123, 6.062, 23.006], [10.848, 6.062, 23.196], [5.854, 9.994, 19.258], [7.282, 4.146, 19.483], [5.229, 7.819, 21.346], [4.421, 6.039, 17.541], [9.379, 2.561, 24.592], [5.598, 9.558, 23.199], [8.124, 9.556, 23.008], [8.088, 4.313, 24.962], [2.838, 7.81, 24.959], [7.584, 0.86, 19.532], [2.874, 6.058, 23.003], [4.453, 9.328, 17.825], [8.416, 8.114, 17.138], [5.598, 6.059, 23.199], [1.462, 0.815, 23.492], [9.084, 1.13, 21.027], [6.374, 0.809, 21.385], [1.142, 4.241, 21.371], [4.905, 9.85, 21.044], [4.866, 2.759, 20.943], [10.53, 7.809, 25.012], [1.11, 0.886, 21.364], [1.465, 7.81, 23.487], [6.716, 7.808, 23.492], [4.129, 6.058, 24.588], [4.128, 2.56, 24.59], [5.278, 7.808, 25.016], [10.527, 5.994, 21.0], [4.13, 9.558, 24.59], [8.122, 2.559, 23.009], [8.085, 0.81, 24.962], [10.111, 9.868, 20.889], [8.72, 10.21, 15.044], [0.336, 2.757, 14.829], [7.414, 7.451, 19.773], [7.946, 5.46, 17.951], [5.721, 7.62, 17.817], [7.536, 9.595, 16.246], [5.518, 4.909, 18.746], [3.513, 2.575, 19.333], [10.099, 4.21, 16.938], [4.376, 8.334, 14.335], [0.984, 2.617, 19.168], [9.058, 4.628, 20.69], [7.361, 6.504, 16.289], [7.822, 0.52, 17.509], [9.82, 7.817, 20.945], [4.728, 2.396, 16.884], [2.581, 0.045, 14.704], [0.459, 0.535, 16.27], [1.128, 7.843, 18.146]]}, "run_times": ["melt and quench of 2 cells with the learned potential PET-MAD, 64 runs (163 atoms): 2,093 to 5,482 s each on 4 vCPUs (AMD EPYC, Intel Xeon).", "r²SCAN relaxation, 128 runs (163 atoms): 359 to 2,235 s each on 16 vCPUs (AMD EPYC, Intel Xeon).", "HSE06 single point, 4 runs (163 atoms): 521 to 1,198 s each on 16 vCPUs (AMD EPYC, Intel Xeon)."]}